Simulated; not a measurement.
{"formula": "Nb4GaSb2", "space_group": "I4/mcm", "property": "electric field gradients and quadrupole couplings", "method": {"name": "r²SCAN", "program": "dft", "known_error": "In our tests on 74 crystals, 83 quadrupole couplings of various elements lay typically 10% from the measured ones, and within 25% four times in five, though small ones can be far off."}, "notes": ["The gradients are for atoms at rest. Vzz is the tensor's principal value of largest size. A coupling is the size of eQVzz/h, for the isotope's tabulated quadrupole moment Q (Stone, IAEA, INDC(NDS)-0833, 2021).", "Spin–orbit coupling is left out, which can move the gradients at and beside Sb. In our tests it moved some heavy elements' by next to nothing, and Bi's in Bi₂Se₃ by over half."], "caution": "Some of these results are doubtful; see the notes after them.", "structure": {"cell": {"a": 10.478, "c": 4.986}, "sites": [["Nb", "16k", 0.0862, 0.2102, 0], ["Ga", "4a", 0, 0, 0.25], ["Sb", "8h", 0.1432, 0.6432, 0]], "relaxed_in": "r²SCAN", "starting_structure": "a guess, made by putting other elements into another crystal's structure, and relaxing or resizing it with learned potentials"}, "values": {"sites": {"Nb": {"Vzz_1e21_V_per_m2": 5.26, "asymmetry": 0.81, "isotope": "93Nb", "quadrupole_coupling_size_MHz": 40.7, "highest_NQR_line_MHz": 6.41}, "Ga": {"Vzz_1e21_V_per_m2": 5.0, "asymmetry": 0.0, "isotope": "69Ga", "quadrupole_coupling_size_MHz": 20.7, "highest_NQR_line_MHz": 10.3}, "Sb": {"Vzz_1e21_V_per_m2": 5.72, "asymmetry": 0.58, "Vzz_axis": "along c", "isotope": "121Sb", "quadrupole_coupling_size_MHz": 75.1, "highest_NQR_line_MHz": 21.3}}}, "ground_state": {"method": "r²SCAN", "program": "dft", "energy_above_hull_meV_per_atom": 0, "magnetic_order": "none"}, "notes_on_the_results": {"notes": ["By Löwdin's projections, Sb's p orbital along the axis of Vzz holds 1.17 electrons, and the two across it 1.18 each on average. These counts move charge from anions to cations, so they compare only between sites with like neighbours, and to about 0.03 electron. In our tests an imbalance of under 0.2 electron followed the gradient poorly.", "At Nb and Ga, a coarser mesh of k-points may change the gradient by up to a quarter, or by 0.04 × 10²¹ V/m² where it is small.", "Where the asymmetry is near 1, Vzz's sign and axis say little."]}, "run_times": {"this_property": ["r²SCAN single point with electric field gradients (14 atoms, 648 k-points): 12 s on 16 vCPUs (AMD EPYC).", "r²SCAN single point with electric field gradients (14 atoms, 320 k-points): 23 s on 4 vCPUs (AMD EPYC).", "r²SCAN single point (14 atoms, 320 k-points): 37 s on 4 vCPUs (AMD EPYC).", "Together these used 7.2 vCPU-minutes."]}}